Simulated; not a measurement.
{"formula": "Cr2ZrSbO8", "space_group": "Cmmm", "property": "band gap", "method": {"name": "HSE06, without phonons or spin–orbit coupling", "program": "The DFT code, with its own PAW data", "known_error": "In our tests on 44 magnetic insulators of 3d metals, HSE06 missed the measured gap, mostly an edge of absorption, by 0.7 eV on average, and was usually too wide."}, "notes": ["HSE06 can hold up moments and open a false gap in a compound that is really a metal, as many with one d electron or a mixed valence are.", "HSE06 with spin–orbit coupling isn't set up here for magnets.", "Spin–orbit coupling, which is left out, may change this gap.", "The remaining notes are on the crystal's structure and ground state.", "r²SCAN+U can choose the wrong magnetic order, or give one to a crystal that really has none."], "caution": "The crystal's structure or ground state is in some doubt; see the notes after the results.", "structure": {"cell": {"a": 6.519, "b": 6.518, "c": 6.215}, "sites": [["Cr", "4k", 0, 0, 0.25], ["Zr", "2b", 0.5, 0, 0], ["Sb", "2c", 0.5, 0, 0.5], ["O", "4g", 0.1821, 0, 0], ["O", "4h", 0.1932, 0, 0.5], ["O", "8n", 0, 0.2993, 0.2608]], "relaxed_in": "r²SCAN+U (U = 1 eV on Cr)", "starting_structure": "a calculated one from the Alexandria database"}, "values": {"band_gap_eV": 0.52, "gap_type": null, "least_direct_gap_eV": null, "band_gap_with_spin_orbit_eV": null, "sizes_of_the_largest_moments_within_atomic_spheres_μB": {"Cr": 2.49, "O": 0.2}}, "ground_state": {"method": "r²SCAN+U", "program": "dft", "energy_above_hull_meV_per_atom": 90, "band_gap_eV": 0.0, "band_gap_with_spin_orbit_eV": 0.0, "magnetic_order": "ferromagnetic"}, "notes_on_the_results": {"notes": ["By itself the majority spin has a gap of 0.52 eV, and the minority spin one of 4.20.", "The band edges were sought over the whole zone, but the least direct gap wasn't.", "HSE06's state is the lowest that the DFT code found in a search among other orbitals, spin states and valences, in the ground state's cell and magnetic order.", "It lies 4.8 meV per atom below the state that HSE06 reaches without a search, which has no gap.", "Atoms of Cr whose moments are alike in size in r²SCAN+U, at about 2.21 μB, have from 2.17 to 2.49 μB in it.", "Its electrons have less symmetry than the structure, which wasn't relaxed in that state.", "A distortion would probably widen the gap.", "The search can miss a lower state, and doesn't try orders of the charges or orbitals that need a larger cell.", "The gap is from a k-mesh of 108 points, and changes by under 1% on one of 256.", "The structure was relaxed as a metal's, since r²SCAN+U leaves it no gap.", "The remaining notes are on the crystal's structure and ground state.", "The ground state's Fermi level lies about 0.6 eV below a gap of about 1.3 eV, with 1 hole between them for every 12 atoms.", "The crystal comes out as a metal with its U, which suits insulators: a U favours moments, and an order of charges or orbitals that would open a gap can be missed."]}, "run_times": {"this_property": ["HSE06 single point (12 atoms, 108 k-points, spin-polarised): 52 s on 16 vCPUs (Intel Xeon).", "HSE06 search for a lower state of the electrons (12 atoms, 108 k-points, spin-polarised): 20 min on 16 vCPUs (Intel Xeon).", "HSE06 single point with a search for the band edges (12 atoms, 108 k-points, spin-polarised): 72 s on 16 vCPUs (Intel Xeon).", "HSE06 single point with a search for the band edges, on a denser k-mesh (12 atoms, 256 k-points, spin-polarised): 3.9 min on 16 vCPUs (Intel Xeon).", "Together these used 6.8 vCPU-hours."]}}